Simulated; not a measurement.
{"formula": "Sr3Ge2As4", "space_group": "C2/c", "property": "refractive index and optical absorption", "method": {"name": "r²SCAN+rVV10 by independent particles, moved to HSE06's gap, without excitons, local fields, phonons or spin–orbit coupling", "program": "dft", "known_error": "In our tests on 54 crystals with direct gaps over 1.2 eV, it missed the refractive index measured below the gap by 3% on average, while Abbe numbers were about a quarter too high, and absorption near the edge was often only half the measured."}, "notes": ["The onsets share the error of HSE06's gap. In our tests on 150 semiconductors to which it gave 1 to 4 eV, HSE06 missed the measured gap by 0.3 eV on average, and was up to about 1 eV too narrow in ionic ones."], "caution": "Some of these results are doubtful; see the notes after them.", "structure": {"cell": {"a": 9.316, "b": 16.998, "c": 7.413, "beta": 122.3}, "sites": [["Sr", "4e", 0, 0.0601, 0.25], ["Sr", "4e", 0, 0.5652, 0.25], ["Sr", "4e", 0, 0.815, 0.25], ["Ge", "8f", 0.1551, 0.3231, 0.3445], ["As", "8f", 0.2459, 0.196, 0.2728], ["As", "8f", 0.2495, 0.4377, 0.2499]], "relaxed_in": "r²SCAN+rVV10", "starting_structure": "a guess, made by putting other elements into another crystal's structure, and relaxing or resizing it with learned potentials"}, "values": {"refractive_index_at_long_wavelengths": 3.11, "electronic_permittivity": 9.64, "refractive_index_at_589_nm": 3.82, "refractive_index_at_589_nm_by_polarisation": {"along b": 3.69, "at 60° from c": 3.83, "at 28° from a": 3.93}, "birefringence_at_long_wavelengths": 0.214, "birefringence_at_589_nm": 0.239, "abbe_number": null, "onset_of_direct_absorption_at_1_per_μm_eV": 1.66, "onset_above_band_gap_eV": 0.45, "onset_of_direct_absorption_at_10_per_μm_eV": 1.97, "direct_absorption_at_589_nm_per_μm": 17, "efficiency_of_an_ideal_solar_cell_0.5_μm_thick_by_direct_absorption_percent": 20.7}, "ground_state": {"method": "r²SCAN+rVV10", "program": "dft", "energy_above_hull_meV_per_atom": 11, "magnetic_order": "none"}, "notes_on_the_results": {"notes": ["Every transition is moved up by 0.31 eV, which makes the least direct gap 1.21 eV, as in HSE06. That is also its band gap.", "The transition across r²SCAN+rVV10's least direct gap, at Γ, is forbidden or nearly so: its Kane energy 2|p|²/m is under 0.01 eV. The first transition at that point whose mean Kane energy is 1 eV or more lies 0.94 eV higher.", "Direct absorption that is under 1 per μm, but can still matter in a thick piece, begins at the least direct gap of 1.21 eV.", "The polarisations' onsets lie close together: their spread, from where one reaches 1 per μm to where all do, is 0.06 eV.", "Up to 8 eV, the mean ε₂, smoothed by 0.1 eV, has a peak of 13 at 4.5 eV.", "Light of 589 nm lies above the direct gap, so the index there is the real part of a complex one, which we haven't tested and which can change fast with the wavelength. The mean index rises by 0.0454 from 656 to 486 nm, for an Abbe number of 61.6, which doesn't count, since the crystal absorbs at or near those wavelengths.", "Sunlight (AM1.5G) offers 39.3 mA/cm² above the band gap of 1.21 eV, of which a film 500 nm thick on a mirror, with no reflection at its front, absorbs 24.8. With only the radiative loss of a perfect absorber with that gap, a film's efficiency would be 20.7%.", "The remaining notes are on the crystal's structure and ground state.", "The crystal lies 11 meV per atom above another structure of this formula, a measured one (COD 1528462) in space group P2_1/c.", "At its size, the gap in r²SCAN+rVV10 is typically 20 to 40% too narrow, by our tests, and can be under half the real one."]}, "run_times": {"this_property": ["HSE06 single point with band energies (18 atoms, 36 k-points, bands at 8 k-points): 33 s on 32 vCPUs (AMD EPYC).", "r²SCAN+rVV10 single point with independent-particle optics (18 atoms, 75 k-points, 237 bands, k·p interpolation between the k-points): 62 s on 16 vCPUs (AMD EPYC).", "r²SCAN+rVV10 single point with independent-particle optics (18 atoms, 75 k-points, 1 k-point for the optics, 58 empty bands): 37 s on 16 vCPUs (Intel Xeon).", "Together these used 44 vCPU-minutes."]}}